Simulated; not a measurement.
{"formula": "NaAgTc2O8", "space_group": "P-3m1", "property": "refractive index and optical absorption", "method": {"name": "r²SCAN by independent particles, moved to HSE06's gap, without excitons, local fields, phonons or spin–orbit coupling", "program": "dft", "known_error": "In our tests on 54 crystals with direct gaps over 1.2 eV, it missed the refractive index measured below the gap by 3% on average, while Abbe numbers were about a quarter too high, and absorption near the edge was often only half the measured."}, "notes": ["The onsets share the error of HSE06's gap. In our tests on 25 oxides of early transition metals to which it gave 2 to 4 eV, HSE06 missed the measured gap, mostly an edge of absorption, by 0.4 eV on average, and was usually too wide.", "The remaining notes are on the crystal's structure and ground state.", "r²SCAN puts Cu's and Ag's filled d levels too high, so such a compound's gap is typically 0.8 to 1.5 eV too narrow, and can close."], "caution": "Some of these results are doubtful; see the notes after them.", "values": {"refractive_index_at_long_wavelengths": 2.05, "electronic_permittivity": 4.19, "refractive_index_at_589_nm": 2.15, "refractive_index_at_589_nm_by_polarisation": {"across c": 2.17, "along c": 2.1}, "birefringence_at_long_wavelengths": 0.048, "birefringence_at_589_nm": 0.07, "abbe_number": 13, "onset_of_direct_absorption_at_1_per_μm_eV": 3.5, "onset_above_band_gap_eV": 0.06, "onset_of_direct_absorption_at_10_per_μm_eV": 3.53, "direct_absorption_at_589_nm_per_μm": 0, "efficiency_of_an_ideal_solar_cell_0.5_μm_thick_by_direct_absorption_percent": 1.2}, "structure": {"cell": {"a": 5.907, "c": 6.639}, "sites": [["Na", "1a", 0, 0, 0], ["Ag", "1b", 0, 0, 0.5], ["Tc", "2d", "1/3", "2/3", 0.1798], ["O", "2d", "1/3", "2/3", 0.9242], ["O", "6i", 0.1731, 0.8269, 0.2608]], "relaxed_in": "r²SCAN", "starting_structure": "a calculated one from the Alexandria database"}, "ground_state": {"method": "r²SCAN", "program": "dft", "energy_above_hull_meV_per_atom": 40, "magnetic_order": "none"}, "notes_on_the_results": {"notes": ["Every transition is moved up by 1.08 eV, which makes the least direct gap 3.50 eV, as in HSE06. The band gap in HSE06 is 3.44 eV, and without phonons nothing is absorbed between the two.", "The transition across r²SCAN's least direct gap, at Γ, is weak: its Kane energy 2|p|²/m is 0.35 eV, as a mean over polarisations (0.45 across c and 0.17 along c). Several states lie at each end, and the Kane energy is summed over those at one end. The first transition at that point whose mean Kane energy is 1 eV or more lies 1.50 eV higher. But absorption is strong just above that gap, so the transition across the least direct gap doesn't describe the edge.", "Up to 11 eV, the mean ε₂, smoothed by 0.1 eV, has 6 peaks, of which the lowest in energy and the most prominent are 3.6 at 3.8 eV, 3.8 at 4.6 eV, 10 at 5.6 eV and 4.9 at 7.8 eV.", "Spin–orbit coupling, which is left out, narrows the band gap by 0.09 eV, and may move the onsets by as much."]}, "run_times": {"this_property": ["HSE06 single point with band energies (12 atoms, 4×4×4 k-mesh, bands at 2 k-points): 25 s on 16 vCPUs (Intel Xeon).", "r²SCAN single point with independent-particle optics (12 atoms, 5×5×5 k-mesh, 105 bands, k·p interpolation between the k-points): 72 s on 4 vCPUs (Intel Xeon).", "r²SCAN single point with independent-particle optics (12 atoms, 5×5×5 k-mesh, 1 k-point for the optics, 29 empty bands): 23 s on 4 vCPUs (Intel Xeon).", "Together these used 13 vCPU-minutes."]}}